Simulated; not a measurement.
{"formula": "V32N3", "space_group": "P2/m", "property": "Bader charges", "method": {"name": "r²SCAN, with Bader's analysis of the density", "program": "our DFT code", "known_error": "In our tests on over 100 crystals, our DFT code's and VASP's mean charges of an element differed by 0.01 e in the median, and by about 0.3 e at most, in perchlorates, where our DFT code's match a calculation with all the electrons."}, "notes": ["Sites are numbered by element in the order of the structure's list, and are given only where an element's atoms differ by 0.05 e or more.", "A Bader charge is not an oxidation state: in a salt it's usually smaller, and in an alloy it also counts how the atoms share the space.", "Our own script averages the atoms' charges, and gives any maximum of the density on a bond between two like atoms of a non-metal or metalloid to those atoms.", "Electrons between the atoms, as in an electride, count as an atom's unless the density has a maximum there."], "structure": {"cell": {"a": 8.626, "b": 2.963, "c": 17.244, "beta": 90.81}, "sites": [["V", "2m", 0.1098, 0, 0.8118], ["V", "2m", 0.1166, 0, 0.3166], ["V", "2m", 0.1283, 0, 0.5645], ["V", "2m", 0.1594, 0, 0.0791], ["V", "2m", 0.3709, 0, 0.445], ["V", "2m", 0.3716, 0, 0.9421], ["V", "2m", 0.3785, 0, 0.6901], ["V", "2m", 0.3924, 0, 0.1951], ["V", "2n", 0.1106, 0.5, 0.9432], ["V", "2n", 0.1165, 0.5, 0.4423], ["V", "2n", 0.12, 0.5, 0.6861], ["V", "2n", 0.1297, 0.5, 0.1938], ["V", "2n", 0.337, 0.5, 0.826], ["V", "2n", 0.3516, 0.5, 0.3298], ["V", "2n", 0.373, 0.5, 0.5609], ["V", "2n", 0.387, 0.5, 0.0639], ["N", "1a", 0, 0, 0], ["N", "2n", 0.4928, 0.5, 0.7481]], "relaxed_in": "r²SCAN", "starting_structure": "a calculated one from the Materials Project"}, "values": {"mean_charges_e": {"V": 0.17, "N": -1.78}, "charges_of_unlike_sites_e": {"V1": 0.04, "V2": 0.01, "V3": 0.0, "V4": 0.17, "V5": -0.01, "V6": 0.05, "V7": 0.59, "V8": 0.63, "V9": 0.64, "V10": 0.07, "V11": 0.04, "V12": 0.04, "V13": 0.17, "V14": 0.16, "V15": 0.03, "V16": 0.04}, "mean_basin_volumes_Å3": {"V": 12.9, "N": 9.6}}, "ground_state": {"method": "r²SCAN", "program": "our DFT code", "energy_above_hull_meV_per_atom": 6, "magnetic_order": "none"}, "run_times": {"this_property": ["Our DFT code, r²SCAN single point with Bader charges (35 atoms, 192 k-points): 2.1 min on 16 vCPUs (Intel Xeon)."]}}